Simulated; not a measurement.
{"formula": "Tb2Al3Si2", "space_group": "C2/m", "property": "surface energy and work function", "of": {"face": "(0 0 1)", "termination": "Si, with Tb at 0.24 Å beneath it as cut"}, "method": {"name": "r²SCAN on a slab", "program": "our DFT code", "known_error": "In our r²SCAN tests, work functions were 0.2 eV too low on average and up to 0.7 (37 faces of 16 crystals), and five elements' mean surface energies within 21% of measurement; compounds' are untested."}, "notes": ["The surface stress is rough: in our test on one face of a metal, it went from 0.8 to 1.9 N/m with the mesh and the thickness.", "The slab is bare and stoichiometric. A learned potential (PET-OMat) chose its cut and starting positions, from which r²SCAN relaxed it. A reconstruction may have been missed, and no other thickness was tried.", "The remaining notes are on the crystal's structure and ground state.", "Tb is calculated as trivalent, with its 4f electrons held in the core, so their moment and levels are left out. Its PAW file is pslibrary's, regenerated with an added f projector that was set by agreement with VASP."], "values": {"surface_energy_J_per_m2": 1.28, "work_function_eV": 3.73, "tensile_surface_stress_averaged_over_directions_N_per_m": 2.3, "outer_atoms_move_out_from_slab_middle_A": {"Si": 0.07}}, "structure": {"cell": {"a": 10.18, "b": 4.047, "c": 6.609, "beta": 101.15}, "sites": [["Tb", "4i", 0.3799, 0, 0.6779], ["Al", "2a", 0, 0, 0], ["Al", "4i", 0.3066, 0, 0.132], ["Si", "4i", 0.092, 0, 0.6412]], "relaxed_in": "r²SCAN", "starting_structure": "a measured one from the Crystallography Open Database", "slab": {"atoms": 14, "thickness_A": 13.0, "surface_cell": {"a": 4.05, "b": 5.48, "gamma": 111.7}}}, "ground_state": {"method": "r²SCAN", "program": "our DFT code", "energy_above_hull_meV_per_atom": 4, "magnetic_order_without_4f_moments": "none"}, "notes_on_the_results": {"notes": ["The cut breaks 19.4 Tb–Si (2.98 Å), 14.6 Tb–Tb (3.71 to 3.77 Å), 9.7 Tb–Al (3.54 Å) and 4.9 Si–Si (2.38 Å) bonds per nm², for the two new faces together.", "Another cut of this face gives 1.19 J/m²."]}, "run_times": {"this_property": ["The learned potential PET-OMat, first guess at the structure, which DFT may not use (7 atoms): 6 s on 4 vCPUs (AMD EPYC).", "The learned potential PET-OMat, screening and relaxations of candidate slabs, 3 runs (at most 112 atoms): from 23 s (1 face) to 97 s (15 faces) on 16 vCPUs (AMD EPYC), summing to 2.4 min.", "Our DFT code, r²SCAN relaxation in a fixed cell, 4 runs (cell with vacuum): from 29 s (14 atoms, 81 k-points, 5 steps) to 73 s (35 atoms, 28 k-points, 5 steps) on 16 vCPUs (Intel Xeon), summing to 4.0 min.", "Our DFT code, r²SCAN single point, 8 runs: from 19 s (7 atoms, 1,960 k-points) to 1.9 min (42 atoms, 54 k-points, cell with vacuum) on 16 vCPUs (Intel Xeon), summing to 6.8 min.", "Together these used 3.5 vCPU-hours.", "These runs were for 4 cuts of its faces together."]}}